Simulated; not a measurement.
{"conductor": "RuSi (CsCl type)", "space_group": "Pm-3m (221)", "shape": "a free-standing wire along [111]", "atoms_in_the_bare_cut's_repeat": "Ru5Si5", "nominal_diameter_nm_at_r²SCAN's_lattice": 0.56, "series": ["The wires of RuSi (CsCl type) along [111]"], "about": "The ballistic conductance counts the channels that are open along the current, with the atoms at rest. It's the most that this perfect periodic structure could pass, with ideal contacts, and isn't a resistivity: a real line conducts far less once it's longer than a mean free path, and roughness can scatter its surface's states most.", "method": "Plane-wave PAW DFT in VASP, in r²SCAN, PBEsol and RPBE, at 450 eV, with the datasets Si and Ru_pv, about 11 Å of vacuum and no dipole correction. The structure is r²SCAN's, and in PBEsol and RPBE it's scaled evenly to that method's own bulk volume, without being relaxed again. The self-consistent run, which gives the work function, has a Gaussian smearing of 0.06 eV, and k-points that span 60 Å or more. In its fixed potential we took the bands and their slopes at 58 k-points in r²SCAN, on a mesh that is 6 times as fine near the Fermi level. Our own script then continued each level linearly across its cell of that mesh, found the chemical potential at 300 K, and averaged the number of open channels over the electrons' energies. The bulk's values are calculated likewise, along the same direction. The nominal diameter and cross-section are those of a cylinder that holds the conductor's atoms at the bulk's mean volume for an atom. The excess energy is at 0 K, over as much of the bulk crystal as its atoms make. 1 fΩ m² is 10⁻¹⁵ Ω m², and one quantum is 77.5 µS.", "structure_found_by": "Of the round cuts of about this diameter through the crystal, we took the one that breaks the fewest bonds for its girth and keeps near the formula, by a count of bonds and not by DFT. It keeps r²SCAN's bulk lattice along its axis, in the shortest repeat. PBEsol relaxed all its atoms, both as cut and from a shaken start with no symmetry. The shaken one ended no lower, to within 5 meV, so r²SCAN then relaxed the other. Longer repeats and other packings weren't searched, so it needn't be the lowest form, and a real wire might reconstruct or break up. r²SCAN's relaxation has 0.1 eV of smearing, and k-points that span 80 Å or more. With those it also tried a start with parallel moments and one with mixed signs. The cell is 0.073 eV lower with moments, so it was relaxed again with them, and the other methods start from those. Each method's final run also started from larger moments, whose state is taken, with no further relaxation, if it's over 3 meV lower. r²SCAN was also searched again with its final run's settings, from parallel and mixed moments, and the lowest settled state is taken if it's over 3 meV lower, in that method alone and with no further relaxation. Another magnetic order may be lower still.", "tests": "Our sums gave free electrons' exact conductance within 1% in one, two and three dimensions, but they can miscount at a node or a small gap, usually upwards, unless the mesh there is very fine. Several metals' bulk conductances are within about 1% of those that a second code, our DFT code, gave by another method, and CoSi's and CuAl2's within 3%. A finer mesh moved most tested bulks' by at most about 1%. In six wires, of Cu, Ru, Mo, NiAl, CoSi and NbAs, a cutoff of 600 eV, 5 Å more vacuum or denser k-points in the self-consistent run moved r²SCAN's conductance by at most 1.3%, its excess energy by 0.2% and its work function by 0.09 eV (2%). Two other settings matter more. ", "lab_check": "The conductance hasn't been checked against measurements. The work functions missed our check, on 24 clean faces of ten elements, in films of 1.5 nm or more, against Derry, Kern and Worth's recommended values (as arXiv:1902.07811 quotes them). On average r²SCAN's were 0.28 eV (5.9%) off, PBEsol's 0.20 eV (4.2%) and RPBE's 0.41 eV (8.7%), mostly too low, where our mark was 5%. Their changes between faces were 38 to 43% off, against a mark of 35%, though about 89% had the right sign.", "doubts": ["Some of these results are doubtful; see the notes after them."], "results": {"r²SCAN": {"ballistic_conductance_along": {"[111]": {"in_quanta_of_2e2_over_h": 1.57, "per_area_of_the_cross_section_per_fOhm_m2": 0.495, "the_bulk's_per_fOhm_m2": 0.435, "over_the_bulk's": 1.14, "quanta_with_the_chemical_potential_shifted_by_eV": {"-0.2": 1.2, "-0.1": 1.03, "+0.1": 1.99, "+0.2": 2.67}, "percent_in_the_up_spin": 68, "conductivity_over_the_bulk's_if_all_states_had_one_lifetime": 0.396}}, "density_of_states_at_the_chemical_potential_per_eV_and_atom_of_the_conductor": 0.316, "the_bulk's_density_of_states": 0.118, "work_function_eV": 4.48, "excess_energy_eV_per_atom": 1.313, "excess_energy_per_nominal_surface_J_m2": 2.37, "moments_in_the_atoms'_spheres_muB": {"least": -0.02, "most": 0.33, "sum": 1.14}}, "PBEsol": {"lengths_scaled_by": 0.9982, "ballistic_conductance_along": {"[111]": {"in_quanta_of_2e2_over_h": 1.46, "per_area_of_the_cross_section_per_fOhm_m2": 0.462, "the_bulk's_per_fOhm_m2": 0.456, "over_the_bulk's": 1.01, "quanta_with_the_chemical_potential_shifted_by_eV": {"-0.2": 1.19, "-0.1": 1.29, "+0.1": 2.78, "+0.2": 3.0}, "percent_in_the_up_spin": 54, "conductivity_over_the_bulk's_if_all_states_had_one_lifetime": 0.276}}, "density_of_states_at_the_chemical_potential_per_eV_and_atom_of_the_conductor": 0.421, "the_bulk's_density_of_states": 0.129, "work_function_eV": 4.56, "excess_energy_eV_per_atom": 1.456, "excess_energy_per_nominal_surface_J_m2": 2.64, "moments_in_the_atoms'_spheres_muB": {"least": -0.01, "most": 0.28, "sum": 0.92}}, "RPBE": {"lengths_scaled_by": 1.011, "ballistic_conductance_along": {"[111]": {"in_quanta_of_2e2_over_h": 1.44, "per_area_of_the_cross_section_per_fOhm_m2": 0.444, "the_bulk's_per_fOhm_m2": 0.445, "over_the_bulk's": 0.997, "quanta_with_the_chemical_potential_shifted_by_eV": {"-0.2": 1.45, "-0.1": 1.11, "+0.1": 2.46, "+0.2": 2.94}, "percent_in_the_up_spin": 59, "conductivity_over_the_bulk's_if_all_states_had_one_lifetime": 0.304}}, "density_of_states_at_the_chemical_potential_per_eV_and_atom_of_the_conductor": 0.372, "the_bulk's_density_of_states": 0.135, "work_function_eV": 4.37, "excess_energy_eV_per_atom": 1.126, "excess_energy_per_nominal_surface_J_m2": 1.99, "moments_in_the_atoms'_spheres_muB": {"least": -0.01, "most": 0.32, "sum": 0.98}}, "PBEsol+SOC": {"no_result": "It's magnetic in PBEsol, and we added spin–orbit coupling only where there are no moments."}}, "agreement_on_the_conductance_per_area": {"[111]": {"range_across_methods_as_percent_of_their_mean": 11, "it_is": "within 3% of the bulk's in at least one method"}}, "inside_the_wire": {"about": "In r²SCAN. The shares of the conductance along [111] weigh each state by its projections on the atoms' spheres, which favour d orbitals.", "a_bond_joins_atoms_of_the_ideal_cut_within_A": 3.03, "percent_of_the_bulk's_bonds_lost": 46, "mean_change_in_a_bond's_length_percent": -1.2, "widest_distance_across_between_nuclei_A": 4.5, "percent_of_atoms_that_lost_a_bond": 100, "percent_of_the_conductance_on_those": 100}, "structure_in_r²SCAN": {"repeat_A": [[5.0503, 0.0, 0.0]], "currents'_directions": {"[111]": [1.0, 0.0, 0.0]}, "atoms_A": [["Si", 2.529, 4.002, 6.103], ["Ru", 0.003, 4.001, 5.812], ["Si", 1.189, 5.326, 8.068], ["Ru", 3.748, 4.986, 8.12], ["Si", 3.86, 2.671, 8.068], ["Ru", 1.302, 3.011, 8.119], ["Si", 4.583, 6.268, 6.359], ["Si", 0.465, 1.732, 6.358], ["Ru", 2.028, 6.192, 6.139], ["Ru", 3.021, 1.811, 6.135]], "their_moments_muB": [-0.01, 0.34, -0.01, 0.24, -0.01, 0.24, -0.02, -0.02, 0.2, 0.2]}, "notes_on_the_results": {"doubts": ["It has moments in r²SCAN, unlike the bulk in these runs. r²SCAN tends to overestimate a metal's moments, so they may be too large or spurious.", "In PBEsol and RPBE the conductance changes by over half within 0.1 eV of the chemical potential, so a small error in the levels would move it much."]}, "run_times": ["r²SCAN relaxation of a bulk crystal, in VASP, 2 runs (2 atoms): 12 to 34 s each on 16 vCPUs (AMD EPYC).", "r²SCAN bands of a bulk crystal, in VASP (2 atoms): 191 s on 16 vCPUs (AMD EPYC).", "PBEsol relaxation of a bulk crystal, in VASP, 2 runs (2 atoms): 7 to 14 s each on 16 vCPUs (Intel Xeon).", "PBEsol bands of a bulk crystal, in VASP (2 atoms): 105 s on 16 vCPUs (Intel Xeon).", "RPBE relaxation of a bulk crystal, in VASP, 2 runs (2 atoms): 9 to 11 s each on 16 vCPUs (AMD EPYC).", "RPBE bands of a bulk crystal, in VASP (2 atoms): 84 s on 16 vCPUs (Intel Xeon).", "PBEsol bands with spin–orbit coupling of a bulk crystal, in VASP (2 atoms): 659 s on 16 vCPUs (AMD EPYC).", "PBEsol relaxation of a wire, in VASP, 2 runs (10 atoms): 237 to 389 s each on 16 vCPUs (AMD EPYC).", "r²SCAN relaxation of a wire, in VASP, 2 runs (10 atoms): 391 to 452 s each on 16 vCPUs (AMD EPYC).", "r²SCAN single point of a wire, in VASP, 5 runs (10 atoms): 214 to 464 s each on 16 vCPUs (AMD EPYC, Intel Xeon).", "r²SCAN relaxation of a wire, in VASP, which ended unfinished (10 atoms): 687 s on 16 vCPUs (AMD EPYC).", "r²SCAN bands of a wire, in VASP (10 atoms): 1,660 s on 16 vCPUs (Intel Xeon).", "r²SCAN single point of a bulk crystal, in VASP (2 atoms): 64 s on 16 vCPUs (AMD EPYC).", "PBEsol bands of a wire, in VASP (10 atoms): 603 s on 16 vCPUs (AMD EPYC).", "PBEsol single point of a wire, in VASP (10 atoms): 144 s on 16 vCPUs (AMD EPYC).", "PBEsol single point of a bulk crystal, in VASP (2 atoms): 18 s on 16 vCPUs (Intel Xeon).", "RPBE bands of a wire, in VASP (10 atoms): 1,033 s on 16 vCPUs (AMD EPYC).", "RPBE single point of a wire, in VASP (10 atoms): 83 s on 16 vCPUs (AMD EPYC).", "RPBE single point of a bulk crystal, in VASP (2 atoms): 18 s on 16 vCPUs (AMD EPYC)."]}